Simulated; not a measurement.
{"film": "amorphous Si₂N₂O", "guest": "Nb", "charge": "+1", "method": "Plane-wave PAW DFT in our DFT code, at Γ, in fixed periodic cells with one added atom of the guest. Many starts were proposed by a learned potential, and r²SCAN found every structure here, with a cutoff of 330 eV, coarse grids and a held total spin. Energies are single points at those structures, with a free spin and the program's search for lower electronic states, in r²SCAN, r²SCAN+rVV10 and PBEsol at 570 eV, and in HSE06 and DD-PBE0 at 510 eV. (The cutoffs are smooth, and the program's warnings quote their upper ends, 10% higher.) Another method may prefer another site, spin or path than r²SCAN's. DD-PBE0 is PBE0 with 1/ε∞ of exact exchange, here 0.3. A full shell with a wide gap was tested for a magnetic state only in r²SCAN. There is no spin–orbit coupling, and no thermal or zero-point term. A cell's highest filled and lowest empty Kohn–Sham levels are given where they lie at the guest, shifted for its images, which can put them outside the gap.", "cells": "The film is modelled by 6 periodic cells, with no surface, which were chosen from 32 for a low energy, a wide gap and few dangling bonds. First the learned potential PET-MAD-S 1.6 quenched 1 from the melt at a median rate of about 60 K/ps, with springs to keep hot anions from pairing; learned NEP potentials quenched 5 from the melt at a median rate of about 4 K/ps and a chosen density, with springs against gas molecules, and the learned PET-MAD-S 1.6 annealed those. r²SCAN, in an earlier build of our DFT code, then aged each by keeping whichever of over 100 local disturbances lowered it, and r²SCAN+rVV10 relaxed it to zero stress. This record uses 3 of them.", "check_against_measurements": "This film and charge haven't been checked. In the method's main check, which it missed, singly charged ions' barriers in SiO₂ and As₂Se₃ were about a quarter too low. Six looser comparisons were from 56% too low to 31% too high, and four disputed or doubtful measurements were missed by factors of 2 to 9.", "known_errors": "Cells' barriers scatter by a median 21% of their mean. A missed chain leaves a barrier too high, and a missed site too low. Searched twice as hard from another seed, 11 barriers under 2.8 eV moved by a mean of 7% (37% at worst). Higher ones are usually too high: 11 moved by a mean of 12% (39% at worst), mostly downwards. The RPA, at r²SCAN's structures, differed from 113 full shells' barriers by a mean of 4%, and VASP's r²SCAN from 14 barriers by 1%. In cells four times as large, 9 barriers at charge +1 moved by a mean of 1.4%, and 3 other saddles weren't found again. Real films have rarer and deeper traps, and other defects, than a few small cells do.", "film_alone": {"atoms_in_a_cell": {"N": 44, "O": 22, "Si": 44}, "density_g_per_cm3": 2.84, "r²SCAN_permittivity_at_Γ_as_a_median_of_three_cells": {"static": 6.3, "optical": 3.3}, "gap_at_Γ_eV": {"r²SCAN": 3.74, "r²SCAN+rVV10": 3.68, "PBEsol": 3.19, "HSE06": 4.68, "DD-PBE0": 5.89}, "flaws_summed_over_these_cells": {"O with 3 bonds": 1, "Si with 5 bonds": 1, "N with 4 bonds": 1, "N with 2 bonds": 1}}, "definitions": "A cell's barrier is the highest top on the lowest chain of hops found that takes the guest from its lowest site to a site at least 10 Å away, and counts from the lowest site. The search, in r²SCAN, pulled the guest from the low sites in many directions, ran elastic bands between some of them, converged the saddles that mattered, and relaxed to both sides of each. The other methods were run only at the first site and r²SCAN's one or two highest tops, so they can miss their own highest. It's that atom's own barrier, with no field and no other defect. The charge is the whole cell's, and the barrier has no correction for its images. The film's strain energy is that of its atoms as they stand, with the guest taken away, over the untouched film. Its lasting change compares the last site with the first, each emptied and relaxed. Two of the film's atoms count as bonded up to 0.33 Å over their covalent radii's sum, unless both are Si, Ge, B or P and they share two or more N, O or C neighbours. A bond is listed as broken or made only if their distance also changes by over 0.5 Å, and a metal's contacts with metals, Si or Ge aren't listed.", "this_charge's_mean_energy_over_the_stablest_at_mid-gap_eV": {"r²SCAN": 0.0, "HSE06": 0.0}, "methods_spread_percent_of_r²SCAN's": 7, "methods_agree_on_the_cells'_order": false, "rates": {"about": "log₁₀ of the rate a second of such a move, from each method's mean barrier, with an assumed prefactor of 10¹³ a second, no field, and the film and the charge unchanged. An error of 0.2 eV is 1.5 powers of ten at 400 °C.", "100 °C": {"r²SCAN": -36.0, "r²SCAN+rVV10": -35.4, "PBEsol": -36.7, "HSE06": -38.1, "DD-PBE0": -38.6, "r²SCAN's_slowest_and_fastest_cells": [-47.6, -30.1]}, "400 °C": {"r²SCAN": -14.2, "r²SCAN+rVV10": -13.8, "PBEsol": -14.6, "HSE06": -15.3, "DD-PBE0": -15.6, "r²SCAN's_slowest_and_fastest_cells": [-20.6, -10.9]}}, "by_cell": {"cell 1": {"search": "4 paths that a learned potential proposed, 413 pulls and 28 bands met 140 sites and 26 converged saddles, in 12,739 force calls, of which the last 5,100 gained little or nothing.", "r²SCAN": {"lowest_site": {"film's_bonds_changed": "none", "neighbours_Å": "N 2.30, N 2.35, N 2.36, O 2.45, Si 2.50, N 2.52, O 2.65", "guest's_Bader_charge_e": 1.3, "cell's_moment_μB": 2.0, "guest's_Hirshfeld_moment_μB": 1.59, "highest_filled_level": {"over_the_film's_valence_edge_eV": 0.76, "share_on_the_guest": 0.69}, "lowest_empty_level": {"over_the_film's_valence_edge_eV": 2.96, "share_on_the_guest": 0.56}, "film's_strain_energy_eV": 1.96}, "highest_top": {"distance_from_the_lowest_site_Å": 5.7, "film's_bonds_changed_since_then": "none", "neighbours_Å": "O 2.16, O 2.18, N 2.23, N 2.43", "guest's_Bader_charge_e": 1.47, "cell's_moment_μB": 2.0, "guest's_Hirshfeld_moment_μB": 2.41, "film's_strain_energy_eV": 3.75}, "hops": [{"top_eV": 3.04, "neighbours_at_the_top_Å": "O 1.88, O 2.11, N 2.26, Si 2.37", "next_site_eV": 1.74, "neighbours_there_Å": "O 1.93, O 2.32, N 2.40, N 2.45, Si 2.52", "guest_moves_Å": 4.3, "film's_largest_move_Å": 1.8, "lesser_sites_passed": 2}, {"top_eV": 2.94, "next_site_eV": 0.71, "neighbours_there_Å": "O 1.97, O 2.02, N 2.25, O 2.25, N 2.61", "guest_moves_Å": 3.0, "film's_largest_move_Å": 1.0, "lesser_sites_passed": 2}, {"top_eV": 3.2, "neighbours_at_the_top_Å": "O 2.16, O 2.18, N 2.23, N 2.43", "next_site_eV": 1.03, "neighbours_there_Å": "N 2.21, N 2.35, N 2.37, O 2.38, Si 2.48, O 2.56, O 2.58", "guest_moves_Å": 1.2, "film's_largest_move_Å": 1.7}, {"top_eV": 1.94, "neighbours_at_the_top_Å": "O 2.28, O 2.36, O 2.47, N 2.56", "next_site_eV": 1.11, "neighbours_there_Å": "O 2.01, N 2.27, O 2.29, N 2.76", "guest_moves_Å": 1.2, "film's_largest_move_Å": 0.6}, {"top_eV": 2.24, "next_site_eV": 1.04, "neighbours_there_Å": "N 2.15, O 2.35, N 2.38, Si 2.40, O 2.59, N 2.66", "guest_moves_Å": 5.8, "film's_largest_move_Å": 0.5, "lesser_sites_passed": 6}, {"top_eV": 1.74, "neighbours_at_the_top_Å": "N 2.00, O 2.28, Si 2.44, O 2.83, N 2.90", "next_site_eV": 1.56, "neighbours_there_Å": "N 1.93, O 2.32, O 2.41, Si 2.54, N 2.66", "guest_moves_Å": 1.2, "film's_largest_move_Å": 0.3}], "film's_bonds_changed_at_the_end": {"broken": {"Si–N": 1}}, "lasting_change_in_the_film_eV": 0.0}}, "cell 2": {"search": "10 paths that a learned potential proposed, 579 pulls (105 of them drawing together atoms of the film that had lost a bond) and 13 bands met 149 sites and 52 converged saddles, in 17,830 force calls, of which the last 7,278 gained little or nothing.", "r²SCAN": {"lowest_site": {"film's_bonds_changed": {"broken": {"Si–N": 1, "Si–O": 2}, "made": {"Si–Si": 1}}, "neighbours_Å": "O 1.90, O 1.98, N 2.10, N 2.73", "cell's_moment_μB": 2.0, "guest's_Hirshfeld_moment_μB": 1.68, "highest_filled_level": {"over_the_film's_valence_edge_eV": 1.11, "share_on_the_guest": 0.69}, "lowest_empty_level": {"over_the_film's_valence_edge_eV": 2.62, "share_on_the_guest": 0.64}, "film's_strain_energy_eV": 6.4, "atoms_within_3.6_Å_of_the_guest_xyz": "O -0.03 -0.97 1.63; O 0.10 0.27 -1.96; N 2.05 -0.41 -0.24; N -2.55 0.62 -0.76; Si 0.69 -0.83 -2.98; Si 2.79 0.28 -1.59; N -1.02 3.06 0.01; O 0.76 -2.27 -2.20; Si 3.12 -1.06 0.92; Si -0.32 -2.35 2.49; Si -3.40 -0.28 0.54; Si -2.52 2.31 -0.44; N -2.71 -0.81 2.02"}, "highest_top": {"distance_from_the_lowest_site_Å": 6.4, "film's_bonds_changed_since_then": {"broken": {"Si–Si": 1}, "made": {"Si–N": 1, "Si–O": 2}}, "neighbours_Å": "O 2.24, O 2.32, N 2.36, N 2.51, N 2.80", "guest's_Bader_charge_e": 1.41, "cell's_moment_μB": 2.0, "guest's_Hirshfeld_moment_μB": 2.3, "lowest_empty_level": {"over_the_film's_valence_edge_eV": 2.29, "share_on_the_guest": 0.4}, "film's_strain_energy_eV": 1.79}, "hops": [{"top_eV": 3.6, "neighbours_at_the_top_Å": "O 2.06, O 2.29, N 2.31, N 2.55, N 2.59, Si 2.64", "next_site_eV": 1.47, "neighbours_there_Å": "O 2.02, O 2.10, N 2.41, N 2.44, N 2.49, Si 2.56", "guest_moves_Å": 1.1, "film's_largest_move_Å": 1.3, "lesser_sites_passed": 1}, {"top_eV": 4.28, "neighbours_at_the_top_Å": "N 2.22, N 2.36, O 2.37, Si 2.37, N 2.39, Si 2.44, N 2.49, N 2.86", "next_site_eV": 3.72, "neighbours_there_Å": "N 2.02, O 2.16, Si 2.29, N 2.46, N 2.48, N 2.55, Si 2.76, N 2.93", "guest_moves_Å": 4.6, "film's_largest_move_Å": 1.2, "lesser_sites_passed": 3}, {"top_eV": 3.96, "neighbours_at_the_top_Å": "O 2.34, O 2.40, N 2.45, O 2.51, O 2.59", "next_site_eV": 3.59, "guest_moves_Å": 4.2, "film's_largest_move_Å": 0.6, "lesser_sites_passed": 4}, {"top_eV": 4.36, "neighbours_at_the_top_Å": "N 2.09, O 2.30, O 2.31, Si 2.38, N 2.71", "next_site_eV": 3.53, "neighbours_there_Å": "O 2.30, N 2.30, O 2.33, N 2.35, Si 2.48", "guest_moves_Å": 3.7, "film's_largest_move_Å": 0.3, "lesser_sites_passed": 3}, {"top_eV": 4.49, "neighbours_at_the_top_Å": "O 2.24, O 2.32, N 2.36, N 2.51, N 2.80", "next_site_eV": 2.85, "neighbours_there_Å": "N 2.08, N 2.27, O 2.40, N 2.40, Si 2.42", "guest_moves_Å": 2.2, "film's_largest_move_Å": 0.7, "lesser_sites_passed": 1}, {"top_eV": 4.43, "neighbours_at_the_top_Å": "N 1.95, O 2.10, Si 2.33, N 2.59, N 2.80", "next_site_eV": 1.94, "neighbours_there_Å": "N 2.07, O 2.23, O 2.27, N 2.45, Si 2.50, O 2.67", "guest_moves_Å": 3.2, "film's_largest_move_Å": 0.9, "lesser_sites_passed": 1}], "film's_bonds_changed_at_the_end": {"broken": {"Si–N": 1, "Si–Si": 1}, "made": {"Si–N": 1, "Si–O": 2}}, "lasting_change_in_the_film_eV": 0.0}}}, "doubts": ["Some of these results are doubtful; see the notes after them."], "notes_on_the_results": {"doubts": ["At the highest top in cell 1, in r²SCAN, r²SCAN+rVV10, PBEsol and HSE06, an electron lies in the film, away from the guest.", "At the highest top in cell 2, in r²SCAN, r²SCAN+rVV10, HSE06 and DD-PBE0, an electron lies in the film, away from the guest.", "At the highest top in cell 2, the state in DD-PBE0 has a moment of about 4 μB, but the structure was found with 2.", "At the highest top in cell 2, the program questions the state or energy in DD-PBE0 (changed_filling).", "At the highest top in cell 2, the program questions the state or energy in PBEsol (changed_orbitals).", "At the lowest site in cell 2, the guest binds to or undoes a flaw of the cell's own (Si with 5 bonds), which may hold some of the charge, and may be rarer in a real film.", "At the lowest site in cell 3, the state in r²SCAN, r²SCAN+rVV10 and PBEsol has a moment of about 0 μB, but the structure was found with 2.", "At the lowest site in cell 3, the guest binds to or undoes a flaw of the cell's own (N with 2 bonds), which may hold some of the charge, and may be rarer in a real film."]}, "run_times": ["further relaxations at one charge, in r²SCAN at the searches' cutoff, in our DFT code, 3 runs (111 atoms): 110 to 143 s each on one H100.", "a stretch of the search for hops, in r²SCAN at the searches' cutoff, in our DFT code, 7 runs (111 atoms): 711 to 3,119 s each on one H100.", "searches for saddles and their ends with a learned potential, and not DFT, 6 runs (111 atoms): 445 to 806 s each on one shared H100.", "saddles from proposed paths, in r²SCAN at the searches' cutoff, in our DFT code, 3 runs (111 atoms): 163 to 493 s each on one H100.", "bands that could complete a lower chain, in r²SCAN at the searches' cutoff, in our DFT code, 2 runs (111 atoms): 121 to 143 s each on one H100.", "single points in r²SCAN, with the search for lower states, in our DFT code, 10 runs (110 to 111 atoms): 395 to 781 s each on 8 vCPUs (AMD EPYC 9755).", "single points in r²SCAN, then r²SCAN+rVV10, then PBEsol, with the search for lower states, in our DFT code, 9 runs (111 atoms): 176 to 435 s each on 8 vCPUs (AMD EPYC 9755).", "single points in HSE06, then DD-PBE0, with the search for lower states, in our DFT code, 9 runs (111 atoms): 33 to 48 s each on one H100.", "relaxations of the film with the guest taken out, in r²SCAN at the searches' cutoff, in our DFT code, 3 runs (110 atoms): 184 to 263 s each on 4 vCPUs (AMD EPYC 9755)."]}